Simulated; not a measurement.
{"formula": "Ag2GeO3", "space_group": "P2_12_12_1", "property": "core-level binding energy in X-ray photoemission", "of": {"line": "Ge 3d5/2"}, "method": {"name": "HSE06 without the valence electrons' spin–orbit coupling, with a core electron taken out of one atom in a supercell of 48 atoms, and the valence electrons relaxed (ΔSCF)", "program": "dft", "known_error": "In our tests without moments, this calculation in HSE06 put 15 measured lines of elements past Ti too low by 0.4 to 2.8 eV, so only differences between one element's crystals should be set against measurements."}, "notes": ["The hole leaves the supercell charged. The DFT code adds 0.42 eV for its periodic images, with the electrons' permittivity of 5.1 to 5.7 that it gives in r²SCAN.", "Counted from the valence band's top, an energy tells as much of that top as of the atom's charge, and a spectrum that is counted from the Fermi level would lie higher.", "The energies are the calculation's own, with no measured line to set their scale. In the supercell, the DFT code's search for a lower state of the electrons was off. Satellites, vibrations and surfaces are left out.", "The remaining notes are on the crystal's structure and ground state.", "r²SCAN puts Cu's and Ag's filled d levels too high, so such a compound's gap is typically 0.8 to 1.5 eV too narrow, and can close."], "values": {"binding_energy_from_the_valence_band_top_eV": 29.61, "counted_from": "the valence band's top"}, "structure": {"cell": {"a": 4.655, "b": 6.985, "c": 10.569}, "sites": [["Ag", "4a", 0.0174, 0.1039, 0.2729], ["Ag", "4a", 0.0905, 0.1292, 0.6245], ["Ge", "4a", 0.019, 0.6319, 0.5646], ["O", "4a", 0.1516, 0.9154, 0.959], ["O", "4a", 0.1945, 0.6436, 0.7107], ["O", "4a", 0.2279, 0.3282, 0.9404]], "relaxed_in": "r²SCAN", "starting_structure": "a calculated one from the Materials Project"}, "ground_state": {"method": "r²SCAN", "program": "dft", "energy_above_hull_meV_per_atom": 15, "magnetic_order": "none"}, "notes_on_the_results": {"notes": ["The same calculation in plain r²SCAN gives 31.10 eV. Part of that difference is the core's own, and alike in all of the element's crystals."]}, "run_times": {"this_property": ["HSE06 single point (24 atoms, 32 k-points): 44 s on 16 vCPUs (AMD EPYC).", "r²SCAN DFPT permittivity and Born charges with their ground state (24 atoms, 108 k-points, 500-point k-mesh for the density and further k-points of its own for the field's response): 5.3 min on 16 vCPUs (AMD EPYC).", "pydefect, image-charge correction: 1 s on 4 vCPUs (AMD EPYC).", "HSE06 ΔSCF core-level binding energy from a ground state and a spin-polarised core-hole run (48 atoms, 16 k-points): 38 min on 32 vCPUs (AMD EPYC).", "r²SCAN single point (24 atoms, 32 k-points): 16 s on 4 vCPUs (Intel Xeon).", "r²SCAN ΔSCF core-level binding energy from a ground state and a spin-polarised core-hole run (48 atoms, 16 k-points): 54 s on 16 vCPUs (AMD EPYC).", "Together these used 22 vCPU-hours."]}}